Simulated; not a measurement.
{"formula": "C22H10O4", "space_group": "P-1", "property": "band gap", "method": {"name": "HSE06, without phonons or spin–orbit coupling, but for the values that name the coupling", "program": "dft", "known_error": ""}, "notes": ["Coordinates of k are in the reciprocal axes of the conventional cell."], "values": {"band_gap_eV": 2.67, "gap_type": "direct", "valence_top_at": "zone-boundary point k = (0.5, −0.5, 0)", "conduction_bottom_at": "zone-boundary point k = (0.5, −0.5, 0)", "least_direct_gap_eV": 2.67, "band_gap_with_spin_orbit_eV": 2.67}, "structure": {"cell": {"a": 4.65, "b": 7.144, "c": 11.055, "alpha": 100.52, "beta": 92.69, "gamma": 97.47}, "sites": [["C", "2i", 0.0052, 0.2443, 0.0484], ["C", "2i", 0.0353, 0.7732, 0.8222], ["C", "2i", 0.1062, 0.3202, 0.3964], ["C", "2i", 0.1196, 0.8119, 0.5795], ["C", "2i", 0.1503, 0.3404, 0.2753], ["C", "2i", 0.2637, 0.9041, 0.797], ["C", "2i", 0.2624, 0.3752, 0.0244], ["C", "2i", 0.3042, 0.9243, 0.6762], ["C", "2i", 0.3177, 0.3865, 0.9033], ["C", "2i", 0.3931, 0.4813, 0.2523], ["C", "2i", 0.4461, 0.4899, 0.1218], ["H", "2i", 0.1518, 0.8263, 0.4849], ["H", "2i", 0.1752, 0.2989, 0.828], ["H", "2i", 0.2519, 0.4066, 0.4709], ["H", "2i", 0.4084, 0.9884, 0.8727], ["H", "2i", 0.4799, 0.0283, 0.6576], ["O", "2i", 0.1655, 0.8436, 0.0369], ["O", "2i", 0.4525, 0.4117, 0.6636]], "relaxed_in": "r²SCAN+rVV10", "starting_structure": "a measured one from the Crystallography Open Database"}, "ground_state": {"method": "r²SCAN+rVV10", "program": "dft", "energy_above_hull_meV_per_atom": 242, "band_gap_eV": 1.9, "magnetic_order": "none"}, "notes_on_the_results": {"notes": ["Spin–orbit coupling doesn't change the gap in r²SCAN on this structure, and so is taken not to change HSE06's."]}, "run_times": {"this_property": ["HSE06 single point with band energies (36 atoms, 30 k-points, bands at 9 k-points): 16 s on 16 vCPUs (AMD EPYC).", "r²SCAN single point, 2 runs (36 atoms): 5 s (30 k-points) and 15 s (120 k-points) on 16 vCPUs.", "r²SCAN single point with band energies, 2 runs (36 atoms, 30 k-points): 7 s (bands at 131 k-points) and 10 s (bands at 46 k-points) on 16 vCPUs.", "r²SCAN+SOC single point with band energies (36 atoms, 30 k-points, with a search for the band edges over many further k-points): 11 s on 16 vCPUs (AMD EPYC).", "Together these used 17 vCPU-minutes.", "Of these, the runs added for a study of the band edges with spin–orbit coupling (methods run: r²SCAN, r²SCAN+SOC) used 13 vCPU-minutes.", "A calculation may also rest on runs that weren't added for it."]}}